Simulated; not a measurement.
{"formula": "Ba2CuO2F2", "space_group": "I4/mmm", "property": "orbital make-up of the electronic states", "method": {"name": "r²SCAN+U (U = 3 eV on Cu), with Löwdin's projections of the states", "program": "our DFT code", "known_error": "In our tests on eleven compounds of Cr to Ni, VASP's U, which acts on other orbitals than our DFT code's, gave the d states 1 to 9 points more of the valence edge, in one made the lowest empty state another band's, and moved the d states' centre up by up to 0.4 eV and the anion's p down by up to 0.6 in the five where those were compared, while another choice of orbitals often changes a share by 10 to 60% of itself."}, "notes": ["Our DFT code projects the states on free atoms' orbitals, made orthogonal by Löwdin's method, and our own script averages over energy, so counts and shares are approximate.", "A shell's centre is the mean energy of the middle 80% of its filled states, over all its element's atoms, and its marks are the means around their 10% and 90% points. Its count includes its share of the bonds, so a formally empty shell has one too.", "What a shell has below the lowest energy that is counted, as in the 2s bands of N, O and F, is left out, so its count can be short.", "Energies are from the valence-band top, and states are counted down to −12 eV, or −17 for Ba 5p. A shell may have gaps between its marks, so its centre is a mean and needn't be a level. Weight in a distant band can pull a mark far out, and the centre too.", "The U lowers the filled states of the shell that it acts on and raises the empty ones, so these figures depend on its size.", "The shares of the highest filled and the lowest empty state are means over any states that are degenerate with them. Those within 0.3 eV can differ, since a flatter band nearby can outweigh that state.", "The rest of the states lies in shells that aren't named, such as most elements' outer s, or in no orbital, as between the atoms. Most metals' empty p shells aren't projected on, so their neighbours' counts and shares take in part of that weight.", "The empty d shell of Ba is projected on for the shares, and not for the counts.", "The d shell of Ba is wide enough to take in part of the neighbours' states, so its weight in the filled states can be too high.", "These states are calculated without spin–orbit coupling, which would split Ba 5p.", "The remaining notes are on the crystal's structure and ground state.", "In our tests on ten oxides and oxychlorides of divalent Cu, the gap in r²SCAN with a U missed measured ones by 0.4 eV on average, and was from 1.0 too narrow to 0.4 too wide.", "r²SCAN+U can choose the wrong magnetic order, or give one to a crystal that really has none."], "caution": "The crystal's structure or ground state is in some doubt; see the notes after the results.", "structure": {"cell": {"a": 4.093, "c": 14.111}, "sites": [["Ba", "4e", 0, 0, 0.3669], ["Cu", "2a", 0, 0, 0], ["O", "4c", 0, 0.5, 0], ["F", "4d", 0, 0.5, 0.25]], "relaxed_in": "r²SCAN+U (U = 3 eV on Cu)", "starting_structure": "a calculated one from the Alexandria database"}, "values": {"filled_shells": {"Ba 5p": {"electrons_per_atom": 5.9, "centre_eV": -10.68, "lower_mark_eV": -11.1, "upper_mark_eV": -9.0}, "Cu 3d": {"electrons_per_atom": 9.3, "centre_eV": -3.88, "lower_mark_eV": -5.0, "upper_mark_eV": -2.2}, "O 2p": {"electrons_per_atom": 5.3, "centre_eV": -1.7, "lower_mark_eV": -4.6, "upper_mark_eV": -0.6}, "F 2p": {"electrons_per_atom": 5.8, "centre_eV": -3.57, "lower_mark_eV": -4.5, "upper_mark_eV": -3.0}}, "shares_within_0.3_eV_of_the_valence_band_top_percent": {"O 2p": 89, "Cu 3d": 6, "Ba 5d": 2, "the rest": 2}, "shares_within_0.3_eV_of_the_conduction_band_bottom_percent": {"Cu 3d": 64, "O 2p": 18, "Ba 5d": 1, "the rest": 17}, "shares_of_the_highest_filled_state_percent": {"O 2p": 85, "Cu 3d": 11, "Ba 5d": 1, "the rest": 2}, "shares_of_the_lowest_empty_state_percent": {"Cu 3d": 68, "O 2p": 12, "Ba 5d": 1, "the rest": 19}}, "ground_state": {"method": "r²SCAN+U", "program": "our DFT code", "energy_above_hull_meV_per_atom": 74, "magnetic_order": "antiferromagnetic"}, "notes_on_the_results": {"notes": ["The highest energy at which Ba 5p holds most of the states is −10.14 eV, and the next band begins 4.30 eV above that.", "The remaining notes are on the crystal's structure and ground state.", "The electrons with a U may settle in several states, and this is the lowest that a search found in this cell."]}, "run_times": {"this_property": ["Our DFT code, r²SCAN+U single point with density of states, 2 runs (14 atoms, 180 k-points, 1,210-point k-mesh for the density of states, spin-polarised): 88 s to 2.0 min each on 16 vCPUs (Intel Xeon).", "Of these, the runs added for the analysis of the shells (methods run: r²SCAN+U) used 23 vCPU-minutes.", "Of these, the runs added for the analysis of the band edges (methods run: r²SCAN+U) used 32 vCPU-minutes.", "A calculation may also rest on runs that weren't added for it."]}}